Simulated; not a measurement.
{"material": "amorphous Zr₈₀Te₂₀ oxide", "family": "optical oxide films and glasses", "design": {"base": "Zr", "second": "Te", "second_percent": 20, "third": null, "third_percent": 0, "fourth": null, "fourth_percent": 0}, "nominal_atomic_percent": {"O": 66.67, "Te": 6.67, "Zr": 26.67}, "method": "One cell of this glass, which learned potentials quenched from the melt and DFT then relaxed. One cell's values scatter about the glass's. Springs kept the hot anions from pairing. So fast a quench leaves more disorder than a real glass has, and the composition may really crystallise or unmix. VASP then calculated the cells in r²SCAN+rVV10 at one k-point, without spin. A cell counts as relaxed if no force is over 0.15 eV/Å. A learned potential proposes how the ions follow a strain or a field, and directions in which it slides are pinned. That can leave one cell's modulus a fifth too high. The moduli are Voigt's averages, an upper bound. Neighbours are counted within 1.32 times the cation's usual distance to its three nearest anions, and their means are over the cations. The mean bond length averages each kind of bond's median. The formation energy is from the elements' crystals and molecules, whose runs had their own cutoff and k-meshes, with no correction. The electrons' responses are plain r²SCAN's. The spectrum is of independent electrons on a finer mesh, with the empty bands raised by HSE06's shift. Tauc's line is fitted where α is 30,000 to 200,000 per cm, and no gap is given where it ends well below the cells' lowest transitions. The index is at 633 nm, from ε∞ in a finite field, with that spectrum's dispersion.", "check_against_measurements": {"summary": "Against measurements on dense films and bulk glasses of oxides and oxynitrides, this method's mean error, and its root-mean-square error in a change, were: density 1% low and 5% (45 cases); Young's modulus 18% low and 21% (29 cases); index 1% high and 3% (34 cases); dielectric constant κ 3% low and 37% (76 cases); Tauc gap 13% low and 23% (31 cases, and 1 with no value). Over amorphous materials of all sorts, they were 1% high and 2% for 50 bond lengths, and 1% high and 13% for 53 coordination numbers. No formation energy or thermal conductivity was compared.", "properties": {"density": {"bar": "met", "least_change_taken_as_resolved": "12%"}, "Young's modulus": {"bar": "missed, with an error in a change of 21% (23% among films), against a bar of 11% and 64% for predicting no change", "least_change_taken_as_resolved": "26%"}, "refractive index": {"bar": "missed, with an error in a change of 4.1% among films, against a bar of 3.5% and 19% for predicting no change", "least_change_taken_as_resolved": "7%"}, "dielectric constant κ": {"bar": "missed, with an error in a change of 37% (45% among films), against a bar of 15% and 90% for predicting no change", "least_change_taken_as_resolved": "57%"}, "Tauc gap": {"bar": "missed, with an error in a change of 23%, against a bar of 9% and 39% for predicting no change", "least_change_taken_as_resolved": "26%"}, "mean bond length": {"bar": "missed, with an error in a change of 2.7% among films, against a bar of 2% and 22% for predicting no change", "least_change_taken_as_resolved": "4%"}, "mean coordination number": {"bar": "missed, with an error in a change of 13% (15% among films), against a bar of 10% and 69% for predicting no change", "least_change_taken_as_resolved": "17%"}}}, "caution": "Some of these results are doubtful; see the notes after them.", "atoms_in_the_cell": {"O": 68, "Te": 7, "Zr": 27}, "density_g_per_cm3": 5.521, "youngs_modulus_gpa": 117.232, "mean_coordination": 6.0, "mean_bond_length_angstrom": 2.112, "formation_energy_ev_per_atom": -3.113, "static_dielectric_constant": 25.105, "refractive_index": 2.215, "bulk_modulus_gpa": 100.907, "shear_modulus_gpa": 44.869, "electronic_dielectric_constant": 4.702, "hse06_gap_between_levels_at_gamma_ev": 4.405, "failures": [], "structure_from_the_learned_potential": {"cubic_cell_side_angstrom": 11.014, "positions_angstrom": {"O": [[8.861, 3.224, 8.585], [7.432, 7.221, 8.441], [1.83, 7.097, 7.939], [10.259, 5.306, 1.254], [10.257, 0.805, 2.77], [0.984, 8.83, 5.924], [9.886, 7.733, 2.697], [1.441, 3.199, 8.684], [8.819, 10.372, 7.332], [3.928, 4.842, 7.875], [4.379, 7.668, 9.603], [8.852, 0.323, 9.827], [4.706, 10.151, 4.147], [9.083, 5.64, 9.937], [3.876, 7.717, 1.689], [1.41, 7.742, 2.218], [6.344, 4.336, 4.974], [9.478, 6.159, 5.493], [2.82, 10.489, 10.185], [0.728, 10.301, 1.294], [4.96, 6.237, 3.769], [6.748, 7.706, 0.742], [6.727, 9.633, 8.741], [1.776, 8.138, 10.733], [2.982, 1.159, 4.336], [4.379, 3.237, 2.977], [0.227, 5.139, 7.555], [2.86, 5.191, 5.065], [0.876, 6.892, 4.491], [0.682, 2.808, 3.252], [9.767, 8.339, 0.199], [0.517, 1.069, 10.57], [6.963, 0.831, 6.547], [6.495, 8.999, 6.115], [2.731, 1.76, 1.848], [10.983, 1.177, 7.975], [1.227, 3.389, 0.616], [8.581, 10.393, 1.323], [5.371, 6.808, 6.372], [4.409, 2.239, 10.928], [3.67, 3.009, 5.893], [3.922, 9.214, 7.466], [5.619, 1.643, 4.644], [9.62, 9.448, 4.946], [0.843, 5.663, 10.35], [0.777, 3.051, 5.705], [7.238, 2.937, 2.877], [5.855, 3.032, 7.121], [8.233, 0.912, 4.115], [0.415, 0.296, 5.311], [4.245, 10.676, 1.392], [2.029, 9.827, 3.428], [7.151, 8.971, 3.573], [6.44, 4.823, 9.384], [6.431, 1.78, 9.471], [9.178, 2.083, 6.335], [9.672, 2.553, 1.036], [6.34, 1.063, 1.345], [7.832, 5.855, 3.071], [1.941, 10.69, 7.631], [3.47, 4.587, 10.278], [3.784, 1.853, 8.377], [5.148, 5.02, 1.169], [3.466, 8.109, 4.807], [0.249, 9.622, 9.055], [9.148, 3.643, 4.418], [2.403, 4.861, 2.561], [9.876, 8.081, 7.424]], "Te": [[5.338, 0.538, 10.821], [4.736, 1.512, 6.506], [2.974, 10.069, 5.087], [8.064, 5.19, 8.464], [10.553, 4.088, 10.853], [9.585, 5.421, 3.752], [8.51, 8.839, 8.705]], "Zr": [[6.15, 4.613, 2.919], [4.459, 1.085, 2.982], [5.521, 8.077, 4.58], [0.197, 7.098, 0.727], [2.061, 5.209, 8.752], [0.199, 6.899, 6.505], [10.774, 3.12, 7.429], [4.658, 4.946, 5.985], [8.358, 1.36, 2.008], [7.4, 2.577, 5.138], [0.72, 1.542, 1.563], [5.038, 6.874, 0.332], [8.209, 8.519, 1.844], [10.938, 10.275, 6.953], [2.559, 9.413, 1.126], [5.493, 8.189, 7.912], [3.265, 3.686, 1.13], [10.346, 10.324, 10.697], [10.448, 1.815, 4.551], [2.388, 8.954, 8.824], [1.843, 1.116, 9.008], [2.761, 6.625, 3.461], [7.847, 10.23, 5.296], [2.371, 3.292, 4.274], [4.922, 3.432, 9.165], [8.083, 1.305, 8.298], [0.232, 8.786, 3.858]]}}, "structure_relaxed_by_dft": {"cubic_cell_side_angstrom": 11.016, "positions_angstrom": {"O": [[8.868, 3.243, 8.59], [7.425, 7.219, 8.387], [1.809, 7.107, 7.952], [10.281, 5.29, 1.262], [10.261, 0.771, 2.775], [0.977, 8.837, 5.923], [9.882, 7.742, 2.714], [1.448, 3.206, 8.695], [8.81, 10.37, 7.346], [3.936, 4.842, 7.875], [4.366, 7.667, 9.593], [8.848, 0.345, 9.845], [4.71, 10.161, 4.124], [9.088, 5.669, 9.912], [3.865, 7.704, 1.669], [1.409, 7.754, 2.23], [6.351, 4.349, 4.969], [9.467, 6.146, 5.501], [2.818, 10.489, 10.202], [0.729, 10.296, 1.294], [4.942, 6.229, 3.758], [6.733, 7.675, 0.746], [6.719, 9.632, 8.733], [1.763, 8.132, 10.738], [3.016, 1.157, 4.346], [4.394, 3.245, 2.976], [0.241, 5.143, 7.549], [2.849, 5.182, 5.062], [0.864, 6.896, 4.493], [0.674, 2.79, 3.258], [9.768, 8.336, 0.223], [0.515, 1.06, 10.585], [6.958, 0.843, 6.553], [6.473, 9.011, 6.104], [2.738, 1.777, 1.888], [10.978, 1.188, 7.995], [1.241, 3.367, 0.612], [8.561, 10.391, 1.323], [5.361, 6.81, 6.349], [4.397, 2.226, 10.918], [3.683, 3.007, 5.886], [3.892, 9.179, 7.444], [5.636, 1.643, 4.642], [9.62, 9.475, 4.94], [0.865, 5.642, 10.367], [0.782, 3.043, 5.7], [7.241, 2.937, 2.862], [5.853, 3.034, 7.105], [8.247, 0.926, 4.124], [0.418, 0.312, 5.331], [4.245, 10.689, 1.386], [2.018, 9.872, 3.419], [7.152, 8.979, 3.576], [6.46, 4.814, 9.388], [6.429, 1.782, 9.472], [9.177, 2.092, 6.351], [9.699, 2.55, 1.065], [6.336, 1.084, 1.332], [7.846, 5.865, 3.09], [1.94, 10.686, 7.655], [3.498, 4.611, 10.285], [3.798, 1.848, 8.364], [5.151, 4.997, 1.17], [3.464, 8.132, 4.763], [0.228, 9.634, 9.068], [9.145, 3.641, 4.416], [2.396, 4.856, 2.548], [9.861, 8.091, 7.419]], "Te": [[5.347, 0.543, 10.812], [4.733, 1.513, 6.498], [2.981, 10.085, 5.064], [8.076, 5.187, 8.46], [10.586, 4.065, 10.881], [9.588, 5.415, 3.772], [8.492, 8.823, 8.699]], "Zr": [[6.165, 4.615, 2.914], [4.489, 1.083, 2.967], [5.526, 8.073, 4.557], [0.203, 7.092, 0.73], [2.07, 5.215, 8.757], [0.188, 6.906, 6.503], [10.787, 3.132, 7.426], [4.657, 4.95, 5.976], [8.361, 1.363, 2.017], [7.395, 2.587, 5.162], [0.731, 1.516, 1.583], [5.022, 6.843, 0.31], [8.2, 8.506, 1.839], [10.94, 10.28, 6.968], [2.566, 9.404, 1.134], [5.482, 8.193, 7.898], [3.283, 3.691, 1.13], [10.325, 10.325, 10.712], [10.437, 1.802, 4.558], [2.389, 8.945, 8.828], [1.838, 1.116, 9.027], [2.747, 6.612, 3.464], [7.837, 10.238, 5.304], [2.375, 3.27, 4.259], [4.932, 3.438, 9.164], [8.102, 1.315, 8.302], [0.227, 8.811, 3.86]]}}, "notes_on_the_results": {"known_limit": "In the comparison with measurements, five of nine films with much La or Zr had a calculated κ of 1.6 to 1.8 times the measured one, though two of LaLuO₃ had a third too little. So a rise in κ that comes from adding either may not be real. "}, "run_times": ["melt and quench on the learned potential PET-MAD-S 1.6 (with VASP's single points, to correct its pressure), 6 runs (99 to 102 atoms): 7,206 to 8,505 s each on 4 vCPUs (AMD EPYC).", "r²SCAN+rVV10 relaxation in VASP, 6 runs (99 to 102 atoms): 477 to 979 s each on 16 vCPUs (AMD EPYC, Intel Xeon).", "r²SCAN response to a field in VASP, 4 runs (99 to 102 atoms): 1,332 to 3,825 s each on 16 vCPUs (AMD EPYC, Intel Xeon).", "r²SCAN+rVV10 force constants in VASP, 4 runs (99 to 102 atoms): 451 to 708 s each on 16 vCPUs (AMD EPYC, Intel Xeon).", "r²SCAN+rVV10 elastic constants in VASP, 5 runs (99 to 102 atoms): 743 to 1,941 s each on 16 vCPUs (AMD EPYC, Intel Xeon).", "HSE06 levels in VASP, 4 runs (99 to 102 atoms): 204 to 379 s each on 16 vCPUs (AMD EPYC, Intel Xeon).", "r²SCAN optical spectrum in VASP, 4 runs (99 to 102 atoms): 691 to 1,990 s each on 16 vCPUs (AMD EPYC, Intel Xeon).", "r²SCAN+rVV10 elastic constants in VASP, with no result: 1,128 s on 16 vCPUs (AMD EPYC)."]}